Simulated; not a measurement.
{"formula": "CsNpGe2Br8", "space_group": "R-3", "property": "magnetic ground state among collinear orders", "method": {"name": "r²SCAN+rVV10", "program": "dft", "known_error": "On compounds of Ce, Yb and the actinides in our tests, it told rightly whether a magnet has a net moment or is an antiferromagnet in 29 of 41, and gave moments to 30 of 43 that have no magnetic order."}, "notes": ["The moments are spins alone, and a site's is that within a sphere whose radius is about 0.4 of its atom's shortest bond.", "The values with spin–orbit coupling rest on a further run, with no atom moved and the spins started along c. All the others leave it out. A small change in an actinide's spin doesn't show that the coupling matters little.", "A partly filled 5f shell has several states in r²SCAN, and a calculation can end in one that is up to 0.1 eV per atom above the lowest, with another gap and another ranking of the magnetic orders.", "The moments on neptunium are the spins alone, without the orbital moment, which opposes the spin and is usually as large or larger. The real moments on neptunium, and their order, may be quite different, or they may vanish.", "r²SCAN puts the filled 5f levels of neptunium too high and the empty ones too low, so the real gap may be much wider than r²SCAN's, as it was by 1.5 to 2 eV in our tests of three dioxides.", "With spin–orbit coupling a gap in r²SCAN+rVV10 is usually too narrow, so it needn't be nearer the real one than the gap without."], "caution": "Some of these results are doubtful; see the notes after them.", "values": {"magnetic_order": "ferromagnetic", "kind_of_order_is_decided_in_this_method": false, "net_moment_μB_per_formula_unit": 4.0, "magnetisation_T": 0.11, "site_moments_μB": {"Np": 3.74}, "with_spin_orbit": {"sizes_of_spin_moments_μB": {"Np": 3.61}, "net_spin_moment_μB_per_formula_unit": 3.88}, "without_it_on_the_same_k_points": {"sizes_of_spin_moments_μB": {"Np": 3.74}, "net_spin_moment_μB_per_formula_unit": 4.0}, "list_of_orders_from_another_structure_or_filling": [{"order": "spins opposed in 2/3 of the Np–Np pairs at 7.41 Å and 1/3 at 9.88 Å", "energy_meV_per_magnetic_atom": -36}, {"order": "spins opposed in 2/3 of the Np–Np pairs at 7.41 Å and 2/3 at 9.88 Å", "energy_meV_per_magnetic_atom": -35}, {"order": "spins opposed in none of the Np–Np pairs at 7.41 Å and all at 9.88 Å", "energy_meV_per_magnetic_atom": -6.7}, {"order": "parallel spins", "energy_meV_per_magnetic_atom": 0}]}, "structure": {"cell": {"a": 7.378, "c": 26.952}, "sites": [["Cs", "3a", 0, 0, 0], ["Np", "3b", 0, 0, 0.5], ["Ge", "6c", 0, 0, 0.226], ["Br", "6c", 0, 0, 0.3155], ["Br", "18f", 0.0153, 0.3859, 0.7745]], "relaxed_in": "r²SCAN+rVV10", "starting_structure": "a calculated one from the Alexandria database"}, "ground_state": {"method": "r²SCAN+rVV10", "program": "dft", "energy_above_hull_meV_per_atom": 75}, "notes_on_the_results": {"notes": ["By their coarse meshes of k-points, the list's energies can be several meV off.", "The magnetic order is undecided, since the lowest states are too close to rank with confidence. One of them has opposed spins and no net moment, and the values are for another.", "No state is clearly lower than this one, of those found from four collinear starts. The list's distances and energies, per Np, are from rougher runs with fewer k-points, on the structure to which parallel spins first relaxed. With the two compared states relaxed and with the full k-points, the best other state lies 0.1 meV per Np lower. That is so slight that parallel spins are shown by convention. The gap depends on the order: in r²SCAN+rVV10 and on the same k-points, another state, with opposed spins and no net moment, has a gap that is 0.11 eV wider.", "Parallel spins gain 46 meV per Np by a distortion that changes the crystal's symmetry, to which an opposed order led, and the comparison allows for that. Much of that gain may come from another filling of the f orbitals, and not from the atoms' moves.", "A distortion to a lower symmetry strains the crystal by up to 2.3% and shifts atoms by up to 0.05 Å, which is averaged out in the structure that is given.", "The list is from before parallel spins gained 46 meV per Np, so its differences hold much of that gain, and aren't couplings of the spins."]}}